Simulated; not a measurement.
{"formula": "NiSnF6·6H2O", "space_group": "R-3", "property": "relaxed structure and formation energy", "method": {"name": "r²SCAN+U+rVV10 (U = 2.4 eV on Ni)", "program": "dft", "known_error": "On molecular and organic crystals with hydrogen in our tests, none with a Hubbard U, it put 14 formation energies 0.1 eV per atom below their measured enthalpies, and made volumes 5% too small, on average. Its competing phases and elements may have used any of our builds. Put on one zero, their energies agreed within 0.13 meV per atom in nine of ten, but about one magnetic run in fifty ended in another state."}, "notes": ["The values with spin–orbit coupling rest on a further run, with no atom moved and the spins started along c. All the others leave it out.", "The hull is built from a list of measured and predicted phases of these elements, in the same method. Most of those were relaxed by a learned potential and then loosely by DFT, which in a few left the potential's cell as it was.", "The energies of the metals with a U, and of O₂, F₂ and Cl₂, each have a shift that is fitted to measured formation enthalpies.", "In our tests on fluorides of Cr and Co, the method favoured the metal's higher valence by about 0.2 eV per metal atom, which bears on the energy above the hull.", "The formation energy leaves out zero-point energy, which matters with so much hydrogen.", "A label such as H1 counts that element's sites, in the structure's order.", "Our list of phases has no other structure of this formula, so none was compared.", "In our tests on oxides of divalent Mn or Ni, the gap in r²SCAN with a U was mostly too narrow, by up to 1.8 eV.", "r²SCAN+U+rVV10 can choose the wrong magnetic order, or give one to a crystal that really has none."], "caution": "Some of these results are doubtful; see the notes after them.", "structure": {"cell": {"a": 9.608, "c": 9.85}, "sites": [["Ni", "3a", 0, 0, 0], ["Sn", "3b", 0, 0, 0.5], ["O", "18f", 0.0113, 0.1828, 0.8854], ["H", "18f", 0.038, 0.1938, 0.7893], ["H", "18f", 0.0527, 0.5898, 0.7676], ["F", "18f", 0.082, 0.1927, 0.6157]], "relaxed_in": "r²SCAN+U+rVV10 (U = 2.4 eV on Ni)", "before_relaxation": {"source": "a calculated one from the Open Quantum Materials Database", "space_group": "R-3", "cell": {"a": 9.289, "c": 9.823}, "sites": [["Ni", "3a", 0, 0, 0], ["Sn", "3b", 0, 0, 0.5], ["O", "18f", 0.0232, 0.1922, 0.8873], ["H", "18f", 0.0421, 0.1992, 0.7886], ["H", "18f", 0.0496, 0.6013, 0.7611], ["F", "18f", 0.0497, 0.1925, 0.6183]]}}, "values": {"formation_energy_eV_per_atom": -1.571, "energy_above_hull_meV_per_atom": 0, "band_gap_eV": 4.19, "gap_is_direct": false, "least_direct_gap_eV": 4.41, "density_g_per_cm3": 2.53, "volume_Å3_per_atom": 10.1, "magnetic_order": "ferromagnetic", "kind_of_order_is_decided_in_this_method": false, "net_moment_μB_per_formula_unit": 2.0, "formation_energy_with_spin_orbit_eV_per_atom": -1.57, "band_gap_with_spin_orbit_eV": 4.17, "dimensions_of_bonding": 0, "is_polar": false, "nearest_neighbours_Å": {"O–H": 0.97, "H–F": 1.75, "Sn–F": 1.97, "Ni–O": 2.04}, "neighbours": {"Ni": "6 O at 2.04 Å [NiO₆ octahedron]", "Sn": "6 F at 1.97 Å [SnF₆ octahedron]", "O": "2 H at 0.97 Å (109° apart) and 1 Ni at 2.04 Å", "H1": "1 O at 0.97 Å, facing 1 F at 1.76 Å (O–H···F 174°)", "H2": "1 O at 0.97 Å, facing 1 F at 1.75 Å (O–H···F 171°)", "F": "2 H at 1.75 and 1.76 Å (bonded to other atoms) and 1 Sn at 1.97 Å"}, "lowest_mixture_of_other_formulas": [{"formula": "(H3O)2SnF6·4H2O", "space_group": "P2_1/c", "share_of_atoms": 0.692, "formation_energy_eV_per_atom": -1.52, "structure_is_by_analogy": true}, {"formula": "NiF2·2H2O", "space_group": "C2/m", "share_of_atoms": 0.231, "formation_energy_eV_per_atom": -1.5, "structure_is_from": "OQMD"}, {"formula": "NiF2", "space_group": "P4_2/mnm", "share_of_atoms": 0.038, "formation_energy_eV_per_atom": -2.294, "structure_is_from": "the Materials Project"}, {"formula": "SnO2", "space_group": "P4_2/mnm", "share_of_atoms": 0.038, "formation_energy_eV_per_atom": -1.989, "structure_is_from": "the Materials Project"}], "energy_above_that_mixture_meV_per_atom": -8}, "notes_on_the_results": {"notes": ["DFT reaches this structure both by itself and after a learned potential has taken the relaxation's first steps. No distortion of lower symmetry was looked for, except any that an order of spins or orbitals brings, so the crystal may be unstable against one.", "The lowest orders that were compared lie within 1 meV per magnetic atom of each other, so in this method the crystal would order only below about 10 K, if at all, unless other pairs of spins couple more strongly.", "The strongest bonds, judged by their lengths, form separate NiO₆H₁₂ and SnF₆ groups, and the shortest contact between those is H–F at 1.75 Å. Between atoms other than H it is O–F at 2.71 Å.", "The formation energy is relative to Ni's fitted energy, grey Sn, O₂'s fitted energy, H₂ molecules and F₂'s fitted energy.", "The magnetic order is undecided, since the lowest states are too close to rank with confidence.", "Occupations of the d shells' natural orbitals, out of 1 for each spin, with U = 2.4 eV on Ni: Ni, majority 1.00 × 5 and minority 1.00 × 3, 0.12 × 2.", "The band gap is indirect, from the zone-boundary point k = (0, 1, 0.5) to Γ. Both edges of the gap belong to the majority spin. The least direct gap within one spin lies at Γ. Here k is in the reciprocal axes of the conventional cell."]}, "run_times": {"relaxation_and_ground_state": ["The learned potential PET-OMat, first guess at the structure, which DFT may not use (26 atoms): 14 s on 4 vCPUs (AMD EPYC).", "r²SCAN+U+rVV10 single point, 5 runs (spin-polarised): from 7 s (52 atoms, 16 k-points, light settings) to 12 s (26 atoms, 54 k-points) on 16 vCPUs (AMD EPYC), summing to 45 s.", "r²SCAN+U+rVV10 single point, 3 runs (26 atoms, spin-polarised, light settings): from 11 s (3×3×3 k-mesh) to 12 s (32 k-points) on 4 vCPUs (AMD EPYC), summing to 34 s.", "r²SCAN+U+rVV10 relaxation, 4 runs (spin-polarised): from 14 s (26 atoms, 160 k-points, 2 steps) to 37 s (52 atoms, 80 k-points, 2 steps) on 16 vCPUs (AMD EPYC), summing to 1.8 min.", "r²SCAN+U+rVV10 single point (26 atoms, 3×3×3 k-mesh, light settings): 19 s on 4 vCPUs (AMD EPYC).", "r²SCAN+U+rVV10 single point with band energies, 3 runs (26 atoms, spin-polarised): from 7 s (3×3×3 k-mesh, bands at 13 k-points) to 18 s (160 k-points, bands at 62 k-points) on 16 vCPUs (AMD EPYC), summing to 36 s.", "r²SCAN+U+rVV10+SOC single point with band energies (26 atoms, 3×3×3 k-mesh, bands at 13 k-points): 17 s on 16 vCPUs (AMD EPYC).", "Together these used 60 vCPU-minutes."]}}